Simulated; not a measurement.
{"series": "A free film of polar orthorhombic (Pca2₁) ZrO2 with (001) faces, 6 layers of cations thick, at its crystal's own lattice, with 3 × (H2O taken up) on each face of the cell", "what_changes": "what cancels the polarisation's bound charge", "about": "These values are gathered from the members' own records, and the series may have further members that aren't given here. A pair of members is compared in the methods that have both. The methods disagree on it if two put it in opposite orders, each by more than any stated margin, and it's otherwise too close to tell if one is within that margin. Signs are counted likewise. A percentage is null where the mean size is within the margin. Agreement between methods doesn't show that they're right.", "quantities": [{"quantity": "the film's energy over the compound's usual crystal, against free H2O at 0 K, in meV per cation", "methods_and_checks": [{"for": ["nothing"], "about": "Single points, in VASP unless another code is named, on r²SCAN+rVV10 structures that the learned potential PET-MAD searched, at 0 K with static nuclei. One-shot HSE06 is HSE06's energy and levels on r²SCAN+rVV10's orbitals, without self-consistency. r²SCAN+rVV10's adsorption energies of water, with no vibrations, against 10 heats measured on oxides' powders: 39% off on average (our mark is 25%), and 10 are too large in size; the changes between them are 59% off (mark 50%), and 26 of 33 go the right way. This missed our marks. r²SCAN+rVV10's adsorption energies of water and ammonia, with no vibrations, against 6 from thermal desorption off single faces of TiO2 and MgO: 24% off on average (our mark is 25%), and 5 are too large in size; the changes between them are 40% off (mark 50%), and 6 of 6 go the right way. This met our marks. r²SCAN+rVV10's surface energies with water, against 7 measured on powders: 62% off on average (our mark is 25%), and 0 are too large in size; the changes between them are 92% off (mark 50%), and 13 of 17 go the right way. This missed our marks. A search with twice the effort, from another seed, found a lower form, by over 0.02 J/m², in 3 of 34 films with an ending or moved ions that keep their phase. The largest gain was 0.09 J/m², or 8% of their mean surface energy. The records give the forms so found, but a film with no such start may have missed as much."}, {"for": ["1 × (H⁺ taken off on the polarisation's positive face and H⁺ added on its negative one)"], "about": "Single points, in VASP unless another code is named, on r²SCAN+rVV10 structures that the learned potential PET-MAD searched, at 0 K with static nuclei. One-shot HSE06 is HSE06's energy and levels on r²SCAN+rVV10's orbitals, without self-consistency. It hasn't been checked against measurements. A search with twice the effort, from another seed, found a lower form, by over 0.02 J/m², in 3 of 34 films with an ending or moved ions that keep their phase. The largest gain was 0.09 J/m², or 8% of their mean surface energy. The records give the forms so found, but a film with no such start may have missed as much."}], "members": [{"member": "nothing", "note": "It has left its phase, as it was cut. Some of its molecules are on no cation, and its levels depend on how those are turned, so they aren't compared.", "r²SCAN+rVV10": -110.4, "r²SCAN": -97.3, "PBEsol": -119.7, "LDA": -269.6, "one-shot HSE06": -55.2, "HSE06": -57.4}, {"member": "1 × (H⁺ taken off on the polarisation's positive face and H⁺ added on its negative one)", "note": "Some of its molecules are on no cation, and its levels depend on how those are turned, so they aren't compared.", "r²SCAN+rVV10": -123.9, "r²SCAN": -103.0, "PBEsol": -125.3, "LDA": -266.2, "one-shot HSE06": -38.8, "HSE06": -40.7}], "agreement": {"margin": 3.0, "all methods": {"on_each_member's_sign": {"agree": 2, "disagree": 0}, "on_each_pair's_order": {"agree": 0, "disagree": 1}}, "r²SCAN against r²SCAN+rVV10": {"on_each_member's_sign": {"agree": 2, "disagree": 0}, "on_each_pair's_order": {"agree": 1, "disagree": 0}, "mean_difference": 17.0, "mean_absolute_difference_as_percent_of_the_mean_size": 14.5, "mean_absolute_difference_in_changes_between_members_as_percent_of_their_mean_size": 57.8}, "PBEsol against r²SCAN+rVV10": {"on_each_member's_sign": {"agree": 2, "disagree": 0}, "on_each_pair's_order": {"agree": 1, "disagree": 0}, "mean_difference": -5.35, "mean_absolute_difference_as_percent_of_the_mean_size": 4.6, "mean_absolute_difference_in_changes_between_members_as_percent_of_their_mean_size": 58.5}, "LDA against r²SCAN+rVV10": {"on_each_member's_sign": {"agree": 2, "disagree": 0}, "on_each_pair's_order": {"agree": 0, "disagree": 1}, "mean_difference": -151.0, "mean_absolute_difference_as_percent_of_the_mean_size": 128.7, "mean_absolute_difference_in_changes_between_members_as_percent_of_their_mean_size": 125.2}, "one-shot HSE06 against r²SCAN+rVV10": {"on_each_member's_sign": {"agree": 2, "disagree": 0}, "on_each_pair's_order": {"agree": 0, "disagree": 1}, "mean_difference": 70.2, "mean_absolute_difference_as_percent_of_the_mean_size": 59.9, "mean_absolute_difference_in_changes_between_members_as_percent_of_their_mean_size": 221.5}, "HSE06 against r²SCAN+rVV10": {"on_each_member's_sign": {"agree": 2, "disagree": 0}, "on_each_pair's_order": {"agree": 0, "disagree": 1}, "mean_difference": 68.1, "mean_absolute_difference_as_percent_of_the_mean_size": 58.1, "mean_absolute_difference_in_changes_between_members_as_percent_of_their_mean_size": 223.7}}}]}